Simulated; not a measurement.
{"formula": "Y5Si4", "space_group": "Pnma", "property": "dilute substitutional solute", "of": {"solute": "B", "on_the_site_of": "Si"}, "method": {"name": "r²SCAN supercell, relaxed in a fixed cell and corrected for its strain", "program": "dft", "known_error": "In pure non-magnetic metals, plain r²SCAN missed 22 measured heats of solution by 0.13 eV on average and up to 0.5, 32 changes of volume by 0.6 Å³ and up to 3.8, with transition metals' the worst, and 18 bindings with a vacancy by 0.07 eV and up to 0.2, and all three heats at saturation were 0.3 to 0.7 eV too high; no compound was checked; no magnet was checked in this functional."}, "notes": ["An element's sites are numbered in the order in which the structure lists them."], "caution": "Some of these results are doubtful; see the notes after them.", "structure": {"cell": {"a": 7.468, "b": 14.657, "c": 7.683}, "sites": [["Y", "4c", 0.1411, 0.25, 0.0099], ["Y", "8d", 0.0333, 0.598, 0.6835], ["Y", "8d", 0.1862, 0.622, 0.1788], ["Si", "4c", 0.0173, 0.25, 0.6012], ["Si", "4c", 0.2561, 0.25, 0.375], ["Si", "8d", 0.1406, 0.0416, 0.9743]], "relaxed_in": "r²SCAN", "starting_structure": "a calculated one from the Materials Project"}, "values": {"replaces": "Si", "site": ["Si", "8d", 0.1406, 0.0416, 0.9743], "heat_of_solution_from_its_element_eV": 0.15, "chemical_potential_of_the_replaced_atom_for_that_heat_from_its_element_eV": -1.37, "heat_of_solution_at_saturation_eV": 0.94, "change_of_volume_Å3_per_solute_atom": -8.2}, "ground_state": {"method": "r²SCAN", "program": "dft", "energy_above_hull_meV_per_atom": 12, "magnetic_order": "ferromagnetic", "kind_of_order_is_decided_in_this_method": false}, "notes_on_the_results": {"notes": ["One atom of B took the place of one of Si in a ferromagnetic supercell of 72 atoms that repeats every 10.7 Å, and the atoms were relaxed in the fixed cell. Each of three unlike sites was calculated.", "Its heat of solution on Si3 is 0.15 eV, counted from α-rhombohedral B (space group R-3m). That is for the growth of the host that favours the solute most, with a chemical potential, counted from the element at 0 K, of −1.37 eV for Si, in equilibrium with solid Y₅Si₃ from the Materials Project and solid YSi from the Materials Project. The heat would be 0.32 eV on Si1 and 0.48 eV on Si2. At saturation the heat on Si3 is 0.94 eV, with chemical potentials, counted from the elements at 0 K, of −0.78 eV for B and −1.37 eV for Si, in equilibrium with solid Y₅Si₃ from the Materials Project, solid YSi from the Materials Project and solid Y₅Si₂B₈ from the Materials Project. The higher the heat at saturation, the less dissolves there. The other elements' sites weren't calculated, and may be cheaper.", "With the B on Si3, relaxing moves the nearest atoms: 1 Si by 0.12 Å inwards; 2 Y by 0.22 Å inwards on average. The B ends 0.33 Å off the site, and as nearest neighbours has 1 Si at 2.16 Å and 4 Y at 2.70 to 2.80 Å. By the cell's stress and the host's bulk modulus, each atom of B would shrink the crystal by 8.2 Å³, or 35% of a mean atom's volume. The B has next to no moment. It changes the crystal's net moment by −1.50 μB.", "On Si1 the B would change the volume by −10.9 Å³, and has 1 Si at 2.22 Å and 5 Y at 2.83 to 2.86 Å. On Si2 it would change the volume by −10.4 Å³, and has 1 Si at 2.16 Å and 1 Y at 2.80 Å.", "No site between the atoms was calculated, and B usually prefers one in a metal. Each cell was relaxed again after the B had been pushed 0.3 Å off its place, so that no symmetry could hold it. That gained no more than 0.02 eV. A lower form may still have been missed. Zero-point motion and the entropy of vibrations are left out.", "The remaining notes are on the crystal's structure and ground state.", "The magnetic order is undecided, since the lowest states are too close to rank with confidence. DFT often gives a metal weak moments that the real one lacks, so this one's may not be real."]}, "run_times": {"this_property": ["Choice of a supercell: 2 s on 16 vCPUs (AMD EPYC).", "r²SCAN single point (36 atoms, 216 k-points, spin-polarised): 2.5 min on 16 vCPUs (AMD EPYC).", "r²SCAN single point, 5 runs (spin-polarised): from 1.9 min (36 atoms, 216 k-points) to 15 min (72 atoms, 108 k-points) on 16 vCPUs (AMD EPYC), summing to 39 min.", "r²SCAN relaxation in a fixed cell, 9 runs (72 atoms, 16 k-points, spin-polarised): from 3.0 min (4 steps) to 5.4 min (6 steps) on 16 vCPUs (AMD EPYC), summing to 37 min.", "Together these used 21 vCPU-hours.", "Its runs, timed or not, include those on the perfect crystal, but not any shared ones behind its elements' energies and its competing phases."]}}